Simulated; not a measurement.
{"formula": "PtS2", "space_group": "P-3m1", "property": "relaxed structure and ground state", "method": {"name": "HSEsol", "program": "dft", "in_general": "The crystal is relaxed with density functional theory in a plane-wave PAW code, using HSEsol, a hybrid of PBEsol with a quarter of exact exchange at short range, with spin. DFT starts from a learned potential's guess (PET-MAD or PET-OMat) where that lies near the starting structure, and from the starting structure too where the guess goes far. A few collinear magnetic orders are tried wherever a moment survives, and the relaxation keeps the starting symmetry unless such an order lowers it. All this is at 0 K, for perfectly ordered crystals, without zero-point energy, spin–orbit coupling, a Hubbard U or long-range dispersion forces. Here r²SCAN relaxes each crystal first and searches its magnetic orders. HSEsol then relaxes it again on a coarser k-mesh, and its energy is corrected to the usual mesh by the change that r²SCAN shows between the two. In HSE06, where we tested it, that leaves an error of about 2 meV per atom in an insulator, and up to 20 in a metal. Where both functionals give a crystal no moments and a gap of over 0.15 eV, and r²SCAN shows that the coarser mesh displaces its structure, that is corrected in the same way.", "caveats": ["HSEsol keeps HSE06's screening length, which HSE06's authors chose partly by its agreement with 13 solids' measured band gaps, and this crystal may have been among them."]}, "values": {"volume_Å3_per_atom": 19.75, "density_g_per_cm3": 7.26, "formation_energy_eV_per_atom": -0.483, "band_gap_eV": 1.78, "least_direct_gap_eV": 1.99, "magnetic_order": "none"}, "structure": {"cell": {"a": 3.511, "c": 5.551}, "sites": [["Pt", "1a", 0, 0, 0], ["S", "2d", "1/3", "2/3", 0.2187]], "relaxed_in": "HSEsol", "starting_structure": "a measured one from the Crystallography Open Database", "before_relaxation": {"space_group": "P-3m1", "cell": {"a": 3.537, "c": 5.019}, "sites": [["Pt", "1a", 0, 0, 0], ["S", "2d", "1/3", "2/3", 0.25]]}}, "measured": ["Measured at an unlisted temperature: a = 3.537 Å and c = 5.019 Å (Zeitschrift für Physikalische Chemie, Abteilung B: Chemie der Elementarprozesse, Aufbau der Materie 2, 349, 1929; COD 1541044). Cells that old were often given in kX units, and so may be 0.2% too short. The relaxed volume is 9.0% larger. In the measured cell, the relaxed fractional coordinates put every atom within 0.16 Å of its measured place."], "notes_on_the_results": {"notes": ["Relaxed PtS₂: space group P-3m1, 3 atoms in the primitive cell, 19.75 Å³ per atom, 7.26 g/cm³", "Neighbours: Pt has 6 S at 2.36 Å [PtS₆ octahedron, angles 84 to 96°]. S has 3 Pt at 2.36 Å. The shortest Pt–Pt distance is 3.51 Å.", "The strongest bonds, judged by their lengths, form layers, and the shortest contact between those is S–S at 3.72 Å.", "Formation energy: −0.483 eV per atom, from fcc Pt (space group Fm-3m, ferromagnetic in the lowest state that our search found in HSEsol, unlike the real metal) and orthorhombic S₈ (space group Fddd).", "Magnetism: no moments.", "r²SCAN had relaxed the crystal to 20.41 Å³ per atom.", "Band gap (HSEsol): 1.78 eV, indirect, from a point near k = (0, 0.17, 0.17) to a point near k = (0.01, 0.26, 0.31). At their nearest, the two edges' k-points lie 0.26 Å⁻¹ apart. The least direct gap is 1.99 eV, at a point near k = (0, 0.25, 0.28). On this structure r²SCAN's gap is 1.28 eV, and its least direct gap is 1.43 eV. Here k is in the reciprocal axes of the conventional cell."]}, "run_times": {"this_calculation": ["r²SCAN single point, 3 runs (3 atoms): from 3 s (108 k-points) to 6 s (864 k-points) on 4 vCPUs (Intel Xeon), summing to 15 s.", "r²SCAN relaxation, 2 runs (3 atoms): 17 s (240 k-points, 9 steps) and 24 s (756 k-points, 5 steps) on 4 vCPUs (Intel Xeon).", "HSEsol relaxation (3 atoms, 108 k-points, 7 steps): 81 s on 16 vCPUs (Intel Xeon).", "r²SCAN single point with band energies, 3 runs (3 atoms, 196 k-points): from 3 s (bands at 50 k-points) to 4 s (bands at 61 k-points) on 4 vCPUs (Intel Xeon), summing to 11 s.", "HSEsol single point with band energies, 2 runs (3 atoms, 288 k-points): 11 s (bands at 1 k-point) and 28 s (bands at 5 k-points) on 16 vCPUs (Intel Xeon).", "Together these used 36 vCPU-minutes."]}}